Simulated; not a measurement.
{"material": "amorphous Sr₀.₇Zr₀.₃O₁.₃ on monolayer WS₂", "family": "amorphous insulators on monolayer channels", "design": {"channel": "WS2", "host": "Sr", "guest": "Zr", "share": 0.3, "nitrogen": 0}, "what": "one cell of amorphous Sr₀.₇Zr₀.₃O₁.₃", "formula": "Sr30Zr13O56", "method": "Quenched from the melt with the learned potential PET-MAD, which also gave the vibrations, and relaxed with its cell in r²SCAN (our DFT code). The gap with vibrations is from one snapshot, so its difference from the gap at rest is noisy. A gap is at Γ. It passes over one filled level for every 20 anions, and up to as many empty ones that are spread over fewer than ten atoms. The optical permittivity is from r²SCAN in VASP.", "check_against_measurements": {"summary": "This method failed its check, against 20 barriers for holes by photoemission on MoS₂ and WS₂ of one or more layers. A change of insulator was 1.31 eV off (root mean square), where 0.5 was allowed and predicting no change gives 1.28. The values were 1.0 eV off, and the worst, one each of TiO₂ and ZnO, 2.5 eV. Three changes of channel on silica were 0.95 eV off, against 0.57. Six conduction edges by internal photoemission were from 0.4 eV too low to 1.4 eV too high. These figures are from before hydrogen was tethered to the anions in the melt. The channel's gap, which the barrier for electrons subtracts, is unchecked, as are the density, the permittivity and the bonds.", "properties": {}}, "caveats": ["By our own rule, a cell is partly crystallised if its cations' strongest Bragg peak is over half a perfect crystal's. Glassy ones have 0.15 to 0.4 of it, and some lie between.", "The hybrid's gaps of these glasses can miss those of real films by about 2 eV either way. Silica's is 9.9 eV against a measured 8.9 (Afanas'ev and Stesmans, 2000)."], "quench_ps": 13.8, "partly_crystallised": false, "density_g_cm3": 4.648, "optical_permittivity_zz": 3.532, "gap_ev": {"r2scan": 3.524, "hse06": 4.469, "dielectric_dependent_pbe0": 5.486, "dielectric_dependent_pbe0_with_vibrations": 5.176}, "cations": {"Sr": {"anions_around": 6.1, "median_bond_angstrom": 2.548}, "Zr": {"anions_around": 5.462, "median_bond_angstrom": 2.082}}, "largest_force_left_ev_angstrom": 0.028, "structure_from_learned_potential": {"lattice_angstrom": [[11.929, 0.0, 0.0], [0.0, 11.929, 0.0], [0.0, 0.0, 11.929]], "sites_fractional": [["O", 0.341, 0.8191, 0.3288], ["Sr", 0.4196, 0.695, 0.8032], ["Sr", 0.3083, 0.9212, 0.9079], ["Sr", 0.8487, 0.1149, 0.6413], ["O", 0.8102, 0.5167, 0.018], ["O", 0.6971, 0.408, 0.8188], ["Zr", 0.1322, 0.0114, 0.6367], ["Sr", 0.6554, 0.1188, 0.1619], ["Sr", 0.1237, 0.6187, 0.938], ["Zr", 0.1107, 0.5158, 0.4594], ["O", 0.7508, 0.5313, 0.2721], ["O", 0.4897, 0.9955, 0.5245], ["Sr", 0.3354, 0.8375, 0.5289], ["Sr", 0.6887, 0.1825, 0.8637], ["O", 0.0343, 0.1141, 0.5508], ["O", 0.259, 0.0456, 0.5306], ["O", 0.8771, 0.8093, 0.3367], ["O", 0.1149, 0.8504, 0.5762], ["Sr", 0.63, 0.1368, 0.4568], ["O", 0.9811, 0.4892, 0.8509], ["Sr", 0.9065, 0.8577, 0.1258], ["Sr", 0.9447, 0.5596, 0.1929], ["O", 0.1437, 0.3879, 0.5781], ["O", 0.4888, 0.9211, 0.7956], ["O", 0.9758, 0.7526, 0.775], ["Zr", 0.8888, 0.3811, 0.9539], ["O", 0.4879, 0.2763, 0.8599], ["Zr", 0.7257, 0.8952, 0.3358], ["O", 0.221, 0.7375, 0.7876], ["Sr", 0.6765, 0.6599, 0.057], ["O", 0.4584, 0.2803, 0.5213], ["O", 0.0041, 0.5925, 0.5852], ["Sr", 0.6272, 0.8993, 0.6214], ["O", 0.776, 0.7988, 0.9383], ["Zr", 0.5335, 0.4333, 0.8555], ["O", 0.6032, 0.026, 0.9941], ["O", 0.503, 0.5612, 0.4384], ["Sr", 0.9305, 0.1613, 0.1359], ["O", 0.3145, 0.9843, 0.1043], ["Zr", 0.6252, 0.6274, 0.3282], ["O", 0.7148, 0.6986, 0.673], ["Zr", 0.11, 0.7102, 0.663], ["Sr", 0.0624, 0.1328, 0.8815], ["O", 0.3735, 0.5171, 0.8951], ["Zr", 0.5914, 0.6272, 0.5847], ["O", 0.8242, 0.3096, 0.5475], ["Sr", 0.3943, 0.0218, 0.3577], ["O", 0.0673, 0.1705, 0.284], ["O", 0.6567, 0.7474, 0.4489], ["Sr", 0.4301, 0.3394, 0.3217], ["O", 0.8146, 0.0113, 0.2378], ["O", 0.1225, 0.6076, 0.3154], ["Sr", 0.8523, 0.7059, 0.5105], ["O", 0.7248, 0.288, 0.323], ["O", 0.5823, 0.9858, 0.2914], ["O", 0.2959, 0.1826, 0.2714], ["O", 0.7496, 0.966, 0.7889], ["O", 0.6457, 0.1556, 0.6614], ["O", 0.973, 0.4369, 0.3755], ["Sr", 0.3327, 0.6148, 0.3376], ["O", 0.7824, 0.2574, 0.0349], ["O", 0.9114, 0.2545, 0.8253], ["O", 0.4805, 0.7408, 0.6205], ["O", 0.9918, 0.3722, 0.0849], ["O", 0.252, 0.4282, 0.3902], ["Sr", 0.4675, 0.8396, 0.1636], ["Sr", 0.9731, 0.3875, 0.6764], ["Sr", 0.8235, 0.6163, 0.8235], ["Zr", 0.8098, 0.4007, 0.4089], ["O", 0.5599, 0.4996, 0.0077], ["Sr", 0.6741, 0.3903, 0.1402], ["Zr", 0.3993, 0.5527, 0.0622], ["O", 0.3018, 0.6889, 0.0676], ["Sr", 0.6379, 0.3497, 0.6222], ["O", 0.501, 0.6039, 0.2057], ["Sr", 0.3801, 0.2367, 0.0404], ["O", 0.6627, 0.7664, 0.2261], ["Sr", 0.1763, 0.2243, 0.4531], ["Zr", 0.8966, 0.8971, 0.8427], ["O", 0.9468, 0.9879, 0.972], ["Sr", 0.1702, 0.7774, 0.2028], ["O", 0.0774, 0.9548, 0.2058], ["O", 0.769, 0.9797, 0.482], ["O", 0.2248, 0.6291, 0.5507], ["O", 0.9875, 0.9977, 0.7411], ["O", 0.1588, 0.1797, 0.0546], ["O", 0.529, 0.7708, 0.9712], ["Sr", 0.4282, 0.1184, 0.6663], ["O", 0.5161, 0.514, 0.6975], ["O", 0.0248, 0.7032, 0.0806], ["O", 0.522, 0.2626, 0.1645], ["Sr", 0.1487, 0.3549, 0.2103], ["Sr", 0.3438, 0.4434, 0.5849], ["Sr", 0.9729, 0.0014, 0.3789], ["O", 0.7208, 0.5234, 0.4964], ["Zr", 0.62, 0.898, 0.8996], ["O", 0.2244, 0.0529, 0.776], ["O", 0.3219, 0.4269, 0.1318], ["Zr", 0.1898, 0.0798, 0.1806]]}, "structure_after_r2scan": {"lattice_angstrom": [[11.859, -0.477, -0.079], [-0.477, 11.814, -0.233], [-0.079, -0.233, 12.036]], "sites_fractional": [["O", 0.3492, 0.8162, 0.3295], ["Sr", 0.4059, 0.6843, 0.7928], ["Sr", 0.2944, 0.9228, 0.9027], ["Sr", 0.8497, 0.1216, 0.6438], ["O", 0.8169, 0.5131, 0.0197], ["O", 0.6968, 0.4091, 0.8125], ["Zr", 0.1265, 0.0133, 0.6338], ["Sr", 0.6527, 0.1168, 0.1668], ["Sr", 0.1291, 0.5985, 0.9601], ["Zr", 0.1128, 0.5219, 0.4605], ["O", 0.7584, 0.5345, 0.2737], ["O", 0.4798, 0.9946, 0.5324], ["Sr", 0.3261, 0.8285, 0.5275], ["Sr", 0.6823, 0.182, 0.8596], ["O", 0.036, 0.1225, 0.5558], ["O", 0.2486, 0.0429, 0.5232], ["O", 0.8776, 0.8224, 0.3447], ["O", 0.1092, 0.8431, 0.5916], ["Sr", 0.6348, 0.1369, 0.46], ["O", 0.9791, 0.4999, 0.8404], ["Sr", 0.9116, 0.8554, 0.1274], ["Sr", 0.9534, 0.5602, 0.1992], ["O", 0.1446, 0.3946, 0.5715], ["O", 0.4802, 0.8949, 0.8114], ["O", 0.9594, 0.7611, 0.7653], ["Zr", 0.8965, 0.3867, 0.9486], ["O", 0.4821, 0.2681, 0.8425], ["Zr", 0.7263, 0.8978, 0.34], ["O", 0.2095, 0.732, 0.8113], ["Sr", 0.6868, 0.6517, 0.0656], ["O", 0.4519, 0.2815, 0.5172], ["O", 0.9955, 0.5886, 0.5815], ["Sr", 0.6166, 0.9126, 0.6316], ["O", 0.7755, 0.7928, 0.9413], ["Zr", 0.5322, 0.4303, 0.8458], ["O", 0.5889, 0.9785, 0.0274], ["O", 0.5031, 0.5592, 0.4324], ["Sr", 0.933, 0.1498, 0.1217], ["O", 0.3, 0.9705, 0.1071], ["Zr", 0.6333, 0.6244, 0.3321], ["O", 0.7143, 0.717, 0.6795], ["Zr", 0.1001, 0.7043, 0.6795], ["Sr", 0.0668, 0.1444, 0.8747], ["O", 0.3748, 0.5048, 0.8918], ["Zr", 0.5942, 0.6364, 0.583], ["O", 0.8159, 0.3117, 0.5396], ["Sr", 0.391, 0.0192, 0.3634], ["O", 0.0689, 0.1803, 0.273], ["O", 0.663, 0.7527, 0.4534], ["Sr", 0.4431, 0.3395, 0.312], ["O", 0.8164, 0.0142, 0.2352], ["O", 0.1306, 0.6132, 0.3209], ["Sr", 0.8632, 0.7365, 0.528], ["O", 0.7006, 0.2964, 0.3253], ["O", 0.5854, 0.99, 0.3033], ["O", 0.3009, 0.1771, 0.2787], ["O", 0.7377, 0.9698, 0.8088], ["O", 0.6436, 0.1547, 0.6639], ["O", 0.9696, 0.438, 0.3717], ["Sr", 0.3399, 0.6096, 0.3113], ["O", 0.7922, 0.2572, 0.0338], ["O", 0.9105, 0.2561, 0.8206], ["O", 0.4748, 0.7355, 0.6143], ["O", 0.0206, 0.4016, 0.0614], ["O", 0.2519, 0.4333, 0.3842], ["Sr", 0.473, 0.8433, 0.1594], ["Sr", 0.9735, 0.3894, 0.6683], ["Sr", 0.8163, 0.6123, 0.8215], ["Zr", 0.8041, 0.4101, 0.4086], ["O", 0.5655, 0.4831, 0.0013], ["Sr", 0.6771, 0.3873, 0.1339], ["Zr", 0.4132, 0.5519, 0.0552], ["O", 0.3118, 0.6739, 0.094], ["Sr", 0.6369, 0.3531, 0.6188], ["O", 0.5197, 0.5808, 0.2022], ["Sr", 0.3753, 0.25, 0.0217], ["O", 0.661, 0.7664, 0.2307], ["Sr", 0.1837, 0.2292, 0.4497], ["Zr", 0.8871, 0.9002, 0.8424], ["O", 0.9547, 0.9906, 0.9725], ["Sr", 0.1793, 0.7878, 0.2078], ["O", 0.0791, 0.9558, 0.2162], ["O", 0.7687, 0.9889, 0.4881], ["O", 0.2212, 0.6344, 0.5697], ["O", 0.9784, 0.0017, 0.7383], ["O", 0.1662, 0.1798, 0.0504], ["O", 0.5293, 0.7291, 0.9715], ["Sr", 0.4184, 0.1318, 0.6589], ["O", 0.5213, 0.5159, 0.694], ["O", 0.0289, 0.7055, 0.0867], ["O", 0.5198, 0.2519, 0.1463], ["Sr", 0.153, 0.3599, 0.2054], ["Sr", 0.3499, 0.4552, 0.5689], ["Sr", 0.9735, 0.0195, 0.3753], ["O", 0.7195, 0.5303, 0.4971], ["Zr", 0.6148, 0.8729, 0.9094], ["O", 0.2239, 0.0597, 0.7709], ["O", 0.3322, 0.4238, 0.1277], ["Zr", 0.1928, 0.0821, 0.1773]]}, "run_times": ["r²SCAN and HSE06 on the channel in our DFT code, 2 runs (3 to 12 atoms): 22 to 28 s each on 16 vCPUs (AMD EPYC, Intel Xeon).", "melt, quench and vibrations of the glass with PET-MAD, 6 runs (99 atoms): 1,698 to 3,676 s each on 4 vCPUs (AMD EPYC).", "r²SCAN relaxation of the glass in our DFT code, 6 runs (99 atoms): 137 to 946 s each on 16 vCPUs (AMD EPYC, Intel Xeon).", "levels of the glass in our DFT code, once with HSE06 and twice with dielectric-dependent PBE0, 6 runs (99 atoms): 280 to 644 s each on 16 vCPUs (AMD EPYC, Intel Xeon).", "melt and quench of the film with PET-MAD, 16 runs (120 atoms): 625 to 4,192 s each on 4 vCPUs (AMD EPYC, Intel Xeon).", "relaxation of the sheet on the film with PET-MAD and D3, 16 runs (156 atoms): 292 to 916 s each on 4 vCPUs (AMD EPYC).", "r²SCAN+rVV10 relaxation of the stack in our DFT code, 15 runs (156 atoms): 89 to 146 s each on 16 vCPUs (AMD EPYC, Intel Xeon).", "r²SCAN+rVV10 relaxation of the stack in our DFT code, with no result as it stopped with an error, 2 runs: 159 to 172 s each on 16 vCPUs (AMD EPYC)."]}